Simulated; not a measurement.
{"formula": "Ba2ZnTeO6", "space_group": "Fm-3m", "property": "large polarons", "method": {"name": "r²SCAN, by Fröhlich's model and Feynman's solution of it, from the band masses, the Born charges and the vibrations at Γ", "program": "dft", "known_error": "In our tests on six simple semiconductors and halides, the electrons' coupling lay within 20% of the value that follows from measurements in five (listed by Devreese, arXiv:cond-mat/0004497) and was half of it in CuCl (whose measured phonon we took from memory), and holes, edges of d or f bands and compounds of Pb, Bi or Po weren't tested."}, "notes": ["Spin–orbit coupling is left out. Where the edge is made of the p, d or f levels of Te, it can change a mass severalfold, and the other values change with the mass.", "Masses are in electron masses, at the polar phonons' energy from each band edge, and α is the Fröhlich coupling. The model leaves out short-range forces, which can trap a carrier whatever its α.", "The remaining notes are on the crystal's structure and ground state.", "The gap of an oxide of Zn, Cd, In or tetravalent Sn in r²SCAN is often half the real one."], "caution": "Some of these results are doubtful; see the notes after them.", "structure": {"cell": {"a": 8.148}, "sites": [["Ba", "8c", 0.25, 0.25, 0.25], ["Zn", "4a", 0, 0, 0], ["Te", "4b", 0.5, 0.5, 0.5], ["O", "24e", 0.2617, 0, 0]], "relaxed_in": "r²SCAN", "starting_structure": "a calculated one from the Materials Project"}, "values": {"electron_frohlich_coupling": 1.41, "electron_polaron_binding_meV": 79, "electron_polaron_mass_m_e": 0.31, "hole_frohlich_coupling": 4.05, "hole_polaron_binding_meV": 236, "hole_polaron_mass_m_e": 5.8, "mean_longitudinal_polar_phonon_meV": 55}, "ground_state": {"method": "r²SCAN", "program": "dft", "energy_above_hull_meV_per_atom": 0, "magnetic_order": "none"}, "notes_on_the_results": {"notes": ["ε∞ is 4.28 and ε₀ is 18.3, and 1/ε∞ − 1/ε₀, as a mean over directions, is 0.179. The longitudinal polar modes that screen most lie between 30 and 84 meV.", "Electrons, at Γ: the conductivity mass is 0.24, and α uses ⟨√m⟩² = 0.24. Summed over the polar modes, α is 1.41, and with a mean phonon of 55 meV the length √(ħ/2mω) is 17.0 Å. The polaron is bound by 78.8 meV, and its mass is 0.31.", "Holes, at Γ: the conductivity mass is 2.0, and α uses ⟨√m⟩² = 2.0, over 3 bands. Summed over the polar modes, α is 4.05, and with a mean phonon of 55 meV the length √(ħ/2mω) is 5.9 Å. The polaron is bound by 236 meV, and its mass is 5.8. The bands' mixing, which is left out, would make the polaron heavier. By direction and band, the masses run from about 0.90 to 16 or more, so one mass stands for them only roughly. So heavy a carrier, with so short a length, may really be a small polaron, which this model doesn't describe."]}, "run_times": {"this_property": ["r²SCAN DFPT Γ-point phonons, permittivity and Born charges with their ground state (10 atoms, 5×5×5 k-mesh, 6×6×6 k-mesh for the field's response in a reduced basis): 2.6 min on 16 vCPUs (AMD EPYC).", "r²SCAN single point with band energies (10 atoms, 4×4×4 k-mesh, bands at 49 k-points): 4 s on 4 vCPUs (AMD EPYC).", "Together these used 43 vCPU-minutes."]}}